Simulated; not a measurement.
{"formula": "YCo2Ga5", "space_group": "Immm", "property": "orbital make-up of the electronic states", "method": {"name": "r²SCAN, with Löwdin's projections of the states", "program": "our DFT code", "known_error": "In our tests on 61 crystals, our DFT code and VASP agreed within 0.05 eV on a centre and 1 point on a share nine times in ten, but another choice of orbitals often changes a share by 10 to 60% of itself, and typically moves a centre by 0.1 eV, or by 0.3 for an early metal's d and 0.7 for a metal's p."}, "notes": ["Our DFT code projects the states on free atoms' orbitals, made orthogonal by Löwdin's method, and our own script averages over energy, so counts and shares are approximate.", "A shell's centre is the mean energy of the middle 80% of its filled states, over all its element's atoms, and its marks are the means around their 10% and 90% points. Its count includes its share of the bonds, so a formally empty shell has one too.", "Energies are from the Fermi level, and states are counted down to −12 eV, or −17 for Y 4d, Ga 4s and Ga 4p. A shell may have gaps between its marks, so its centre is a mean and needn't be a level. Weight in a distant band can pull a mark far out, and the centre too.", "Densities of states are of both spins, and are converged to about 5%, except beside narrow peaks and in dips. Those at the Fermi level are averaged over about 0.1 eV, so beside a steep edge they take in its tail.", "The rest of the states lies in shells that aren't named, such as most elements' outer s, or in no orbital, as between the atoms. Most metals' empty p shells aren't projected on, so their neighbours' counts and shares take in part of that weight.", "The d shell of Y is wide enough to take in part of the neighbours' states, so its weight in the filled states and at the Fermi level can be too high.", "The remaining notes are on the crystal's structure and ground state.", "r²SCAN puts the magnetic metals Cr, Fe and Co too low in energy beside many of their compounds, so one that has been made can seem unstable, most of all where that element is among its competing phases."], "values": {"filled_shells": {"Y 4d": {"electrons_per_atom": 2.0, "centre_eV": -2.48, "lower_mark_eV": -6.8, "upper_mark_eV": -0.5}, "Co 3d": {"electrons_per_atom": 8.0, "centre_eV": -1.55, "lower_mark_eV": -3.2, "upper_mark_eV": -0.5}, "Ga 4s": {"electrons_per_atom": 1.1, "centre_eV": -6.72, "lower_mark_eV": -10.4, "upper_mark_eV": -2.9}, "Ga 4p": {"electrons_per_atom": 2.2, "centre_eV": -3.83, "lower_mark_eV": -8.7, "upper_mark_eV": -0.8}}, "states_at_the_fermi_level_per_eV_per_atom": 0.48, "mean_states_per_eV_per_atom_in_ranges_from_the_fermi_level": {"−1.5 to 0 eV": 0.95, "−0.3 to 0 eV": 0.56, "0 to 0.3 eV": 0.41, "0 to 1.5 eV": 0.35}, "shares_at_the_fermi_level_percent": {"Co 3d": 51, "Ga 4p": 30, "Y 4d": 10, "Ga 4s": 3, "the rest": 5}, "states_at_the_fermi_level_per_eV_per_atom_of_its_element": {"Y 4d": 0.39, "Co 3d": 0.98, "Ga 4s": 0.027, "Ga 4p": 0.23}}, "structure": {"cell": {"a": 3.884, "b": 6.825, "c": 9.639}, "sites": [["Y", "2a", 0, 0, 0], ["Co", "4j", 0.5, 0, 0.265], ["Ga", "2d", 0.5, 0, 0.5], ["Ga", "8l", 0, 0.1956, 0.3437]], "relaxed_in": "r²SCAN", "starting_structure": "a calculated one from the Alexandria database"}, "ground_state": {"method": "r²SCAN", "program": "our DFT code", "energy_above_hull_meV_per_atom": 70, "magnetic_order": "none"}, "notes_on_the_results": {"notes": ["Within 1.5 eV of the Fermi level the density of states, per eV and atom and averaged over about 0.1 eV, is highest (1.73) at −1.25 eV. It stays above half of that from −1.48 to −0.58 eV. Within 1.5 eV of the Fermi level it is lowest (0.31) at +0.45 eV."]}, "run_times": {"this_property": ["Our DFT code, r²SCAN single point with density of states (8 atoms, 11×11×11 k-mesh, 19×19×19 k-mesh for the density of states): 31 s on 16 vCPUs (AMD EPYC)."]}}